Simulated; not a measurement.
{"formula": "Sc2P3N7", "space_group": "P-42_1m", "property": "large polarons", "method": {"name": "r²SCAN, by Fröhlich's model and Feynman's solution of it, from the band masses, the Born charges and the vibrations at Γ", "program": "dft", "known_error": "In our tests on six simple semiconductors and halides, the electrons' coupling lay within 20% of the value that follows from measurements in five (listed by Devreese, arXiv:cond-mat/0004497) and was half of it in CuCl (whose measured phonon we took from memory), and holes, edges of d or f bands and compounds of Pb, Bi or Po weren't tested."}, "notes": ["Masses are in electron masses, at the polar phonons' energy from each band edge, and α is the Fröhlich coupling. The model leaves out short-range forces, which can trap a carrier whatever its α.", "The remaining notes are on the crystal's structure and ground state.", "The gap in r²SCAN is typically 20 to 30% too narrow, by our tests."], "values": {"electron_frohlich_coupling": 1.69, "electron_polaron_binding_meV": 141, "electron_polaron_mass_m_e": 1.7, "hole_frohlich_coupling": 2.17, "hole_polaron_binding_meV": 181, "hole_polaron_mass_m_e": 3.1, "mean_longitudinal_polar_phonon_meV": 82}, "structure": {"cell": {"a": 7.218, "c": 4.793}, "sites": [["Sc", "4e", 0.1567, 0.6567, 0.4794], ["P", "2a", 0, 0, 0], ["P", "4e", 0.3562, 0.8562, 0.0384], ["N", "2c", 0, 0.5, 0.8105], ["N", "4e", 0.359, 0.859, 0.7095], ["N", "8f", 0.0901, 0.1597, 0.801]], "relaxed_in": "r²SCAN", "starting_structure": "a guess, made by putting other elements into another crystal's structure, and relaxing or resizing it with learned potentials"}, "ground_state": {"method": "r²SCAN", "program": "dft", "energy_above_hull_meV_per_atom": 0, "magnetic_order": "none"}, "notes_on_the_results": {"notes": ["ε∞ is 5.48 and ε₀ is 14.2, and 1/ε∞ − 1/ε₀, as a mean over directions, is 0.112. The longitudinal polar modes that screen most lie between 38 and 146 meV. One mean stands for them only roughly.", "Electrons, at Γ: the conductivity mass is 1.2, and α uses ⟨√m⟩² = 1.3. Summed over the polar modes, α is 1.69, and with a mean phonon of 82 meV the length √(ħ/2mω) is 6.0 Å. The polaron is bound by 141 meV, and its mass is 1.7.", "Holes, at A: the conductivity mass is 1.9, and α uses ⟨√m⟩² = 2.0, over 2 bands. Summed over the polar modes, α is 2.17, and with a mean phonon of 81 meV the length √(ħ/2mω) is 4.8 Å. The polaron is bound by 181 meV, and its mass is 3.1. With the band's anisotropy, the coupling is taken to add to the polaron's mass as α = 2.44 would in a round band. The bands' mixing, which is left out, would make the polaron heavier. By direction and band, the masses run from about 1.0 to 4.9 or more, so one mass stands for them only roughly. So heavy a carrier, with so short a length, may really be a small polaron, which this model doesn't describe."]}, "run_times": {"this_property": ["r²SCAN DFPT Γ-point phonons, permittivity and Born charges with their ground state (24 atoms, 48 k-points, further k-points of its own for the field's response): 64 s on 16 vCPUs (AMD EPYC).", "r²SCAN single point with band energies, 2 runs (24 atoms, 48 k-points, bands at 49 k-points): 11 to 15 s each on 16 vCPUs (AMD EPYC).", "Together these used 24 vCPU-minutes."]}}